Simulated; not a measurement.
{"material": "amorphous In₇₅Sn₂₅ oxide", "nominal_atomic_percent": {"In": 28.57, "O": 61.9, "Sn": 9.52}, "how_its_cells_were_made": "The learned potential PET-MAD-S 1.6 cooled 6 melts of about 98 atoms (starting temperature 3400 to 4000 K) at 75 to 260 K/ps, with its pressure corrected to DFT's, to 45% of their starting temperature, and then to 300 K in a few ps. VASP, in r²SCAN+rVV10 without spin, then relaxed each glass's atoms and volume at 0 K. Springs kept the hot anions from pairing. So fast a quench leaves more disorder than a real glass has, and the composition may really crystallise or unmix.", "cell": "Number 4 of 6. One cell's values scatter about the glass's.", "atoms_in_the_cell": {"In": 28, "O": 60, "Sn": 9}, "structure": {"method": "A learned potential's quench, last relaxed in r²SCAN+rVV10 by our DFT code.", "cubic_cell_side_angstrom": 10.911, "positions_angstrom": {"In": [[4.15, 1.97, 9.11], [4.5, 1.93, 5.14], [6.99, 3.81, 10.5], [6.02, 5.03, 6.72], [9.57, 7.74, 2.82], [1.77, 2.95, 7.01], [9.28, 0.71, 1.66], [4.12, 3.18, 1.56], [7.07, 6.88, 9.02], [9.78, 5.11, 8.0], [3.22, 5.57, 4.44], [0.64, 2.32, 9.79], [2.33, 10.46, 7.16], [5.73, 7.8, 4.46], [4.68, 6.58, 0.65], [9.82, 6.24, 0.12], [2.05, 5.19, 10.26], [3.58, 9.69, 10.37], [1.64, 0.54, 1.19], [6.75, 9.03, 1.53], [5.72, 9.82, 7.23], [10.81, 10.0, 4.3], [0.71, 6.68, 5.78], [0.69, 4.69, 2.17], [10.06, 0.93, 7.18], [8.64, 7.58, 6.07], [3.37, 9.69, 3.94], [3.45, 7.35, 7.82]], "O": [[0.39, 6.15, 9.33], [5.86, 3.14, 6.03], [9.55, 5.6, 2.17], [3.3, 5.07, 1.29], [10.75, 3.21, 3.32], [6.38, 4.39, 1.72], [3.12, 7.68, 3.15], [0.33, 2.06, 5.59], [5.19, 5.78, 4.87], [7.95, 4.15, 3.92], [0.55, 3.96, 0.19], [8.39, 0.91, 8.5], [5.14, 2.73, 10.78], [0.27, 8.94, 2.39], [1.66, 8.43, 7.56], [3.42, 1.48, 6.98], [1.07, 1.01, 8.04], [10.26, 4.99, 5.9], [2.92, 9.91, 1.73], [7.97, 10.42, 0.43], [10.8, 3.3, 8.11], [1.29, 5.75, 3.87], [6.18, 5.79, 10.45], [2.74, 3.4, 4.97], [9.32, 10.62, 5.63], [8.09, 2.44, 1.0], [3.34, 6.75, 9.86], [5.77, 7.04, 2.43], [2.53, 5.97, 6.46], [7.83, 7.01, 4.15], [9.45, 8.11, 10.06], [8.66, 2.48, 6.39], [8.09, 7.4, 1.32], [10.24, 9.94, 8.4], [5.41, 6.8, 7.63], [6.56, 3.59, 8.45], [2.19, 2.5, 2.02], [10.31, 7.95, 4.78], [4.37, 8.93, 5.67], [0.91, 6.49, 1.01], [7.86, 5.95, 7.2], [5.24, 2.31, 3.12], [8.76, 9.77, 3.03], [5.99, 9.78, 3.37], [1.58, 8.88, 10.56], [5.17, 8.64, 0.21], [10.2, 7.21, 7.36], [2.91, 0.77, 10.38], [8.24, 1.35, 3.55], [6.3, 0.57, 5.81], [3.12, 0.84, 4.04], [7.15, 8.94, 8.61], [3.92, 9.5, 8.31], [10.76, 0.85, 0.15], [8.62, 5.12, 9.78], [2.55, 3.43, 9.0], [7.11, 8.93, 5.79], [5.7, 0.75, 8.41], [0.34, 0.64, 2.93], [1.69, 9.89, 5.26]], "Sn": [[7.58, 10.55, 4.53], [1.49, 2.07, 3.9], [6.95, 1.95, 7.36], [7.44, 5.83, 2.59], [0.26, 8.2, 8.96], [8.58, 10.01, 9.5], [1.85, 8.12, 1.6], [7.12, 2.76, 2.71], [9.59, 3.42, 4.92]]}}, "density": {"method": "The volume that VASP's r²SCAN+rVV10 gave after the learned potential's quench.", "known_error": "It was 4% from the measured density (root mean square) in 45 oxide glasses and dense films.", "g_per_cm3": 6.7}, "thermal_conductivity": {"method": "Calculated by the harmonic theory of Allen and Feldman, in r²SCAN+rVV10 without spin, by our plane-wave PAW DFT code. That relaxed the cell's atoms again at its volume, to 0.003 eV/Å, and found its force constants by perturbation theory, at 500 eV and Γ. They were interpolated to 4×4×4 wavevectors, with the long-ranged forces of the Born charges. A mode's diffusivity sums its couplings to the others by the heat flux, and we gave that sum's delta function a Gaussian's standard deviation of 1 meV, which is four spacings of the lower half of the modes. The modes have Bose–Einstein statistics, and the structure is frozen at every temperature. Anharmonicity, the long free paths of sound waves, any electrons' heat and a film's interfaces are left out.", "known_error": "It usually reads low, and it failed its check on films. For about 55 bulk oxide glasses at room temperature, it gave a median 0.8 of the measured value, and 0.65 to 1.1 for eight in ten. About a quarter of those were measured as diffusivities, which we multiplied by our own heat capacities. For 19 oxide and nitride films the median was 0.8 too, but that range was 0.5 to 1.6, and it predicted the changes between one laboratory's films no better than assuming none. In–Zn and In–Ga–Zn oxides read 0.45 to 0.75, and no oxide of Hf or Zr could be checked. Other temperatures are nearly unchecked, and the cold values can be much lower still, as Si₃N₄'s was at 100 K.", "cautions": ["Some of these results are doubtful; see the notes after them."], "at_300_k_w_per_m_k": 0.781, "along_x_y_and_z_at_300_k_w_per_m_k": [0.807, 0.733, 0.803], "by_temperature_w_per_m_k": {"100 K": 0.454, "150 K": 0.586, "200 K": 0.676, "250 K": 0.738, "300 K": 0.781, "400 K": 0.832, "500 K": 0.86, "600 K": 0.876}, "notes_on_the_results": {"cautions": ["In this cell, the Bragg reflections are near or over our limit for a glass, so there may be some crystalline order.", "In this cell, some interpolated modes away from Γ are imaginary, and are left out."]}}, "dielectric_response": {"method": "Perturbation theory in r²SCAN+rVV10 by our DFT code, on a shifted 2×2×2 mesh, with the ions' part from the harmonic modes at Γ. One soft mode can dominate that part in a cell.", "known_error": "These weren't themselves checked against measurements. In 356 oxide cells both constants were a median 2% above those of a method in VASP, whose static constant erred by about 25% against measured oxides. That one was 1.6 to 1.8 times too high for five of nine films with much La or Zr, and only 0.4 to 0.6 of the four highest measured constants, those of Nb₂O₅, SrTa₂O₆, LaLuO₃ and a bismuth borate.", "electronic_dielectric_constant": 4.46, "static_dielectric_constant": 16.6, "mean_born_charges_e": {"In": 3.29, "O": -2.13, "Sn": 3.95}}, "notes_on_the_results": {"remarks": ["1 of the 6 melts showed Bragg peaks at first, and ended amorphous only when cooled again, faster."]}, "run_times": ["r²SCAN+rVV10 relaxation, perturbation theory with a field and Allen–Feldman sums in our DFT code (97 atoms): 664 s on 16 vCPUs (AMD EPYC)."]}